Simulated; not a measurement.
{"title": "Infrared bands before and after a step. First ligand exchange, on α-cristobalite SiO₂(101) with 4.9 single silanols per nm²: Hf(MeCp)₂Me(OMe) binds at O–H and loses Me as CH₄", "sort": "first ligand exchange", "process": "Steps of this sort occur in a precursor's half-cycle of atomic layer deposition. These molecules and this surface are one of many combinations that were calculated for comparison, and need not be a working process.", "equation": "O–H* + Hf(MeCp)₂Me(OMe) → O–Hf(MeCp)₂(OMe)* + CH₄", "notation": "A star marks what is bound to the surface. MeCp is methylcyclopentadienyl, Me is methyl and OMe is methoxo.", "surface": "α-cristobalite SiO₂(101) with 4.9 single silanols per nm²", "molecules": ["Hf(MeCp)₂Me(OMe), methoxo(methyl)bis(methylcyclopentadienyl)hafnium", "CH₄, methane"], "series": [{"series": "on several surfaces: Hf(MeCp)₂Me(OMe) binds at X–H and loses Me as CH₄", "what_changes": "the surface", "here": "α-cristobalite SiO₂(101) with 4.9 single silanols per nm²"}, {"series": "on α-cristobalite SiO₂(101) with 4.9 single silanols per nm²: M(MeCp)₂Me(OMe) binds at O–H and loses Me as CH₄", "what_changes": "the central atom M", "here": "Hf"}, {"series": "on α-cristobalite SiO₂(101) with 4.9 single silanols per nm²: a precursor of Hf binds at O–H and loses Me as CH₄", "what_changes": "the rest of the precursor", "here": "Hf(MeCp)₂Me(OMe)"}, {"series": "on α-cristobalite SiO₂(101) with 4.9 single silanols per nm²: Hf(MeCp)₂Me(OMe) binds at O–H and loses L as HL", "what_changes": "which ligand L reacts", "here": "Me"}], "method": {"structures": "The slab was cut from the bulk crystal, with two sheets of tetrahedra. Its lowest layers are held at the bulk's places, and their cut bonds are capped with H. Its top was annealed with the learned potential PET-MAD-S 1.6, and r²SCAN+rVV10 then chose among several forms. The cell has r²SCAN+rVV10's own lattice constants. A learned potential (or in a few steps a rule) proposed the step's product, and r²SCAN+rVV10 in our DFT code relaxed it and the surface before the step. Lower forms may exist. The periodic cell is 12.86 by 12.86 Å at 99°, with about 10 Å of vacuum along z. For this record each method relaxed all but the 40 held atoms again, in that same cell, by our quasi-Newton optimiser on VASP's forces, to 0.015 eV/Å unless a doubt says otherwise.", "dft": "Plane-wave PAW DFT in VASP 6.6.1, with a cutoff of 520 eV, the Γ point alone, Gaussian smearing of 0.01 eV, a dipole correction, and no spin unless a note says so. A value is r²SCAN+rVV10's unless it names another method.", "vibrations": "Each method's force constants are from central differences of its forces, at ±0.03 Å, or ±0.015 Å for an H on C, N, O, F or another H. Only the atoms whose positions are listed move: the added and the reacting groups, some other groups whose bond to H the step stretches, shortens or turns, and some of the atoms that hold them. The others are held in place, and atoms that a translation of the slab relates share their constants.", "bands": "A band gathers nearby modes with one assignment, and gives their summed intensity and their mean wavenumber, weighted by the intensities of r²SCAN+rVV10's modes. Another method's modes, and those with every moving H replaced by D, are matched by overlap, and left out where that is poor. Modes under 300 cm⁻¹ aren't given, nor the slab's own, nor most that are dark because like groups move out of phase. A band's coupling is the kinetic energy that the held neighbours would have as free masses, as a share of its own. It's stated from 4%, where the band is less sure, and the band is left out from 8%, or from 30% for a ligand's own motion. Some that are given still lie among the slab's own phonons, and would mix with them.", "assignments": "Our code makes the assignments, by each bond's share of the potential energy and the bends' kinetic energies. Shares are rough for bends, and for bonds in a ring or a bridge, so a name with a share under half is unsure too. “On” lists a group's bonded neighbours, and a dash says nothing of a bond's order. Symmetric and antisymmetric compare a bridge's bonds to like atoms, and otherwise the like bonds of the atom that is named first. A skeletal bend changes the directions of the named atom's bonds to heavy atoms. Its share is scaled down above 1100 cm⁻¹, where such motion is mostly recoil. A group is called hydrogen-bonded if its H points towards a C, N, O or F within 2.2 Å, and weakly so within 2.6 Å. Those limits are 2.3 and 2.9 Å for a heavier chalcogen or halogen, and 1.8 and 2.05 Å for a hydride. A force constant is the Cartesian one between the bond's two atoms, along the bond, and not a valence one.", "intensities": "An intensity is the usual double-harmonic one, per mole of cells, for only the named directions of the field. The normal one is from the slope of the whole cell's dipole, so it includes the slab's screening, and is that for a field in the vacuum. That slope is found from the forces in fields of ±0.1 V/Å in PBEsol, and otherwise from the displacements. The in-plane one sums both directions, from PBEsol's Born charges by perturbation theory, with no dipole correction. These are rough on so few k-points, and what their sum misses zero by is taken off the slab's own heavy atoms. ", "anharmonicity": "“With anharmonicity” is an estimate for stretches of H, which takes each bond as a Morse oscillator whose exponent is from DFT's forces at ±0.06 Å, with one exponent for all of a carbon's H. It's rough for hydrogen-bonded groups."}, "known_errors": ["Against 27 measured bands of groups on oxides and nitrides, mostly as powders or films, r²SCAN+rVV10's wavenumbers (with anharmonicity for stretches of H, and otherwise harmonic) are a median 1.5% off, or 27 cm⁻¹, with 11 too high. 25 are within 6%, and the worst is 9% off. Of 24 differences of 20 cm⁻¹ or more between like bands, 19 have the right sign, and their median error is 60%. 2 more measured bands couldn't be matched with a calculated one. 1 hadn't finished, and couldn't turn the verdict. That missed our marks, which were a median of 2.5%, nine in ten within 6%, four signs in five, and differences to 50%.", "Intensities weren't checked on surfaces. In 21 measured bands of 8 small gases, r²SCAN+rVV10's are a median 18% off, and lie between 0.7 and 1.6 times the measured ones, which are themselves unsure by 10 to 20%.", "The former's intensities of over 10 km/mol changed by a median of under 1% (at most 87%).", "The former's intensities of over 10 km/mol changed by a median 3% (at most 25%).", "Wavenumbers are unscaled, and are for this one structure at rest, with its periodic images moving in phase. Overtones, Fermi resonances, line widths, temperature, other conformers and sites, and coupling to groups that are held are all left out."], "before_the_step": {"moving_atoms": "Si₃H₃O₃", "modes_given": "9 of 27", "bands": [{"assignment": "O–H stretch of weakly hydrogen-bonded OH on Si", "at": "O105 O106", "modes": 2, "harmonic_per_cm": {"r²SCAN+rVV10": 3773, "rev-vdW-DF2": 3622, "PBEsol": 3588}, "with_anharmonicity_per_cm": 3582, "harmonic_with_D_per_cm": 2747, "normal_intensity_km_per_mol": {"r²SCAN+rVV10": 8.9, "rev-vdW-DF2": 6.0, "PBEsol": 3.4}, "bond_Å": {"r²SCAN+rVV10": 0.964, "rev-vdW-DF2": 0.976, "PBEsol": 0.979}, "force_constant_eV_per_Å2": 48.9, "hydrogen_bond": "2.55 Å from H to O"}, {"assignment": "O–H stretch of weakly hydrogen-bonded OH on Si", "at": "O98", "modes": 1, "harmonic_per_cm": {"r²SCAN+rVV10": 3697, "rev-vdW-DF2": 3540, "PBEsol": 3493}, "with_anharmonicity_per_cm": 3500, "harmonic_with_D_per_cm": 2693, "bond_Å": {"r²SCAN+rVV10": 0.968, "rev-vdW-DF2": 0.981, "PBEsol": 0.984}, "force_constant_eV_per_Å2": 47.1, "hydrogen_bond": "2.30 Å from H to O"}, {"assignment": "bend of OH on Si", "at": "O98", "share_percent": 61, "mixed_with": "Si–O stretch of OH on Si (21%); motion of the slab's own bonds (17%)", "modes": 1, "harmonic_per_cm": {"r²SCAN+rVV10": 983, "rev-vdW-DF2": 976, "PBEsol": 991}}, {"assignment": "Si–O stretch of OH on Si", "at": "O98 O105 O106", "share_percent": 51, "mixed_with": "bend of OH on Si (29%); motion of the slab's own bonds (20%)", "modes": 5, "harmonic_per_cm": {"r²SCAN+rVV10": 915, "rev-vdW-DF2": 894, "PBEsol": 905}, "range_per_cm": [891, 957], "harmonic_with_D_per_cm": 873, "bond_Å": {"r²SCAN+rVV10": 1.63, "rev-vdW-DF2": 1.644, "PBEsol": 1.641}, "force_constant_eV_per_Å2": 26.4}], "strongest_left_out_for_their_coupling": ["torsion of OH on Si"], "agreement": "rev-vdW-DF2's wavenumbers lie a mean 2.8% below r²SCAN+rVV10's, and it agrees on the order of 2 of 2 pairs of bands 20 to 200 cm⁻¹ apart. PBEsol's wavenumbers lie a mean 2.7% below r²SCAN+rVV10's, and it agrees on the order of 2 of 2 pairs of bands 20 to 200 cm⁻¹ apart."}, "after_the_step": {"moving_atoms": "HfSi₃C₁₃H₁₉O₄", "modes_given": "76 of 120", "bands": [{"assignment": "O–H stretch of hydrogen-bonded OH on Si", "at": "O98", "modes": 1, "harmonic_per_cm": {"r²SCAN+rVV10": 3520, "rev-vdW-DF2": 3378, "PBEsol": 3230}, "with_anharmonicity_per_cm": 3282, "harmonic_with_D_per_cm": 2569, "bond_Å": {"r²SCAN+rVV10": 0.975, "rev-vdW-DF2": 0.987, "PBEsol": 0.996}, "force_constant_eV_per_Å2": 43.0, "hydrogen_bond": "1.88 Å from H to O"}, {"assignment": "O–H stretch of hydrogen-bonded OH on Si", "at": "O106", "modes": 1, "harmonic_per_cm": {"r²SCAN+rVV10": 3461, "rev-vdW-DF2": 3308, "PBEsol": 3167}, "with_anharmonicity_per_cm": 3220, "harmonic_with_D_per_cm": 2526, "bond_Å": {"r²SCAN+rVV10": 0.978, "rev-vdW-DF2": 0.99, "PBEsol": 0.998}, "force_constant_eV_per_Å2": 42.2, "hydrogen_bond": "1.93 Å from H to O"}, {"assignment": "C–H stretch of CH on two C and Hf", "at": "C114 C117 C118 C119 C127 C130 C131 C132", "modes": 8, "harmonic_per_cm": {"r²SCAN+rVV10": 3245, "rev-vdW-DF2": 3163, "PBEsol": 3135}, "range_per_cm": [3197, 3252], "by_field_per_cm": {"normal": 3230, "in_plane": 3246}, "with_anharmonicity_per_cm": 3123, "harmonic_with_D_per_cm": 2405, "normal_intensity_km_per_mol": {"r²SCAN+rVV10": 5.6, "rev-vdW-DF2": 5.7, "PBEsol": 22}, "in_plane_intensity_km_per_mol": {"PBEsol": 80}, "bond_Å": {"r²SCAN+rVV10": 1.081, "rev-vdW-DF2": 1.089, "PBEsol": 1.092}, "force_constant_eV_per_Å2": 33.6}, {"assignment": "antisymmetric C–H stretch of CH₃ on C", "at": "C116 C129", "modes": 2, "harmonic_per_cm": {"r²SCAN+rVV10": 3131, "rev-vdW-DF2": 3051, "PBEsol": 3050}, "with_anharmonicity_per_cm": 3006, "harmonic_with_D_per_cm": 2318, "normal_intensity_km_per_mol": {"r²SCAN+rVV10": 1.4, "rev-vdW-DF2": 1.1, "PBEsol": 0.7}, "in_plane_intensity_km_per_mol": {"PBEsol": 7.8}, "bond_Å": {"r²SCAN+rVV10": 1.091, "rev-vdW-DF2": 1.099, "PBEsol": 1.101}, "force_constant_eV_per_Å2": 30.6}, {"assignment": "antisymmetric C–H stretch of CH₃ on C", "at": "C116 C129", "modes": 2, "harmonic_per_cm": {"r²SCAN+rVV10": 3086, "rev-vdW-DF2": 2998, "PBEsol": 3020}, "range_per_cm": [3082, 3092], "with_anharmonicity_per_cm": 2961, "harmonic_with_D_per_cm": 2282, "normal_intensity_km_per_mol": {"r²SCAN+rVV10": 0.3, "rev-vdW-DF2": 0.4, "PBEsol": 2.9}, "in_plane_intensity_km_per_mol": {"PBEsol": 5.4}, "bond_Å": {"r²SCAN+rVV10": 1.093, "rev-vdW-DF2": 1.102, "PBEsol": 1.103}, "force_constant_eV_per_Å2": 29.8}, {"assignment": "antisymmetric C–H stretch of CH₃ on O", "at": "C144", "modes": 2, "harmonic_per_cm": {"r²SCAN+rVV10": 3056, "rev-vdW-DF2": 2972, "PBEsol": 2998}, "range_per_cm": [3049, 3067], "with_anharmonicity_per_cm": 2925, "harmonic_with_D_per_cm": 2266, "normal_intensity_km_per_mol": {"r²SCAN+rVV10": 7.3, "rev-vdW-DF2": 6.0, "PBEsol": 4.7}, "in_plane_intensity_km_per_mol": {"PBEsol": 38}, "bond_Å": {"r²SCAN+rVV10": 1.095, "rev-vdW-DF2": 1.104, "PBEsol": 1.105}, "force_constant_eV_per_Å2": 29.0}, {"assignment": "symmetric C–H stretch of CH₃ on C", "at": "C116 C129", "modes": 2, "harmonic_per_cm": {"r²SCAN+rVV10": 3023, "rev-vdW-DF2": 2940, "PBEsol": 2953}, "with_anharmonicity_per_cm": 2897, "harmonic_with_D_per_cm": 2176, "normal_intensity_km_per_mol": {"r²SCAN+rVV10": 2.9, "rev-vdW-DF2": 3.1, "PBEsol": 4.9}, "in_plane_intensity_km_per_mol": {"PBEsol": 32}, "bond_Å": {"r²SCAN+rVV10": 1.094, "rev-vdW-DF2": 1.103, "PBEsol": 1.104}, "force_constant_eV_per_Å2": 29.7}, {"assignment": "symmetric C–H stretch of CH₃ on O", "at": "C144", "modes": 1, "harmonic_per_cm": {"r²SCAN+rVV10": 2977, "rev-vdW-DF2": 2901, "PBEsol": 2923}, "with_anharmonicity_per_cm": 2847, "harmonic_with_D_per_cm": 2133, "normal_intensity_km_per_mol": {"r²SCAN+rVV10": 23, "rev-vdW-DF2": 22, "PBEsol": 20}, "in_plane_intensity_km_per_mol": {"PBEsol": 26}, "bond_Å": {"r²SCAN+rVV10": 1.096, "rev-vdW-DF2": 1.105, "PBEsol": 1.105}, "force_constant_eV_per_Å2": 28.8}, {"assignment": "C–C stretch of CH on two C and Hf", "at": "C114 C117 C127 C130", "share_percent": 38, "mixed_with": "bend of CH on two C and Hf (27%); C–C stretch of CH₃ on C (17%)", "modes": 2, "harmonic_per_cm": {"r²SCAN+rVV10": 1526, "rev-vdW-DF2": 1489, "PBEsol": 1499}, "harmonic_with_D_per_cm": 1485, "normal_intensity_km_per_mol": {"r²SCAN+rVV10": 1.5, "rev-vdW-DF2": 1.3, "PBEsol": 1.3}, "in_plane_intensity_km_per_mol": {"PBEsol": 38}, "bond_Å": {"r²SCAN+rVV10": 1.415, "rev-vdW-DF2": 1.421, "PBEsol": 1.419}, "force_constant_eV_per_Å2": 28.6}, {"assignment": "antisymmetric deformation of CH₃ on O", "at": "C144", "share_percent": 62, "mixed_with": "antisymmetric deformation of CH₃ on C (20%)", "modes": 2, "harmonic_per_cm": {"r²SCAN+rVV10": 1489, "rev-vdW-DF2": 1444, "PBEsol": 1423}, "range_per_cm": [1483, 1492], "harmonic_with_D_per_cm": 1072, "normal_intensity_km_per_mol": {"r²SCAN+rVV10": 6.0, "rev-vdW-DF2": 2.7, "PBEsol": 0.4}, "in_plane_intensity_km_per_mol": {"PBEsol": 5.0}}, {"assignment": "antisymmetric deformation of CH₃ on C", "at": "C116 C129", "share_percent": 63, "modes": 4, "harmonic_per_cm": {"r²SCAN+rVV10": 1477, "rev-vdW-DF2": 1433, "PBEsol": 1414}, "range_per_cm": [1462, 1496], "harmonic_with_D_per_cm": 1056, "normal_intensity_km_per_mol": {"r²SCAN+rVV10": 3.5, "rev-vdW-DF2": 6.4, "PBEsol": 9.5}, "in_plane_intensity_km_per_mol": {"PBEsol": 13}}, {"assignment": "umbrella of CH₃ on O", "at": "C144", "share_percent": 58, "mixed_with": "antisymmetric deformation of CH₃ on C (25%)", "modes": 1, "harmonic_per_cm": {"r²SCAN+rVV10": 1468, "rev-vdW-DF2": 1426}, "normal_intensity_km_per_mol": {"r²SCAN+rVV10": 0.3, "rev-vdW-DF2": 0.1}}, {"assignment": "C–C stretch of CH on two C and Hf", "at": "C114 C117 C118 C119 C127 C130 C131 C132", "share_percent": 52, "mixed_with": "bend of CH on two C and Hf (23%)", "modes": 6, "harmonic_per_cm": {"r²SCAN+rVV10": 1413, "rev-vdW-DF2": 1380, "PBEsol": 1383}, "range_per_cm": [1375, 1441], "harmonic_with_D_per_cm": 1362, "normal_intensity_km_per_mol": {"r²SCAN+rVV10": 3.2, "rev-vdW-DF2": 3.1, "PBEsol": 5.8}, "in_plane_intensity_km_per_mol": {"PBEsol": 21}, "bond_Å": {"r²SCAN+rVV10": 1.416, "rev-vdW-DF2": 1.421, "PBEsol": 1.419}, "force_constant_eV_per_Å2": 29.0}, {"assignment": "umbrella of CH₃ on C", "at": "C116 C129", "modes": 2, "harmonic_per_cm": {"r²SCAN+rVV10": 1403, "rev-vdW-DF2": 1369, "PBEsol": 1348}, "normal_intensity_km_per_mol": {"r²SCAN+rVV10": 1.8, "rev-vdW-DF2": 1.4, "PBEsol": 0.8}, "in_plane_intensity_km_per_mol": {"PBEsol": 4.5}}, {"assignment": "C–C stretch of CH on two C and Hf", "at": "C118 C119 C131 C132", "share_percent": 40, "mixed_with": "bend of CH on two C and Hf (27%); C–C stretch of CH₃ on C (22%)", "modes": 2, "harmonic_per_cm": {"r²SCAN+rVV10": 1265, "rev-vdW-DF2": 1237, "PBEsol": 1247}, "range_per_cm": [1258, 1274], "harmonic_with_D_per_cm": 1219, "normal_intensity_km_per_mol": {"r²SCAN+rVV10": 0.1, "rev-vdW-DF2": 0.1, "PBEsol": 0.0}, "in_plane_intensity_km_per_mol": {"PBEsol": 2.1}, "bond_Å": {"r²SCAN+rVV10": 1.417, "rev-vdW-DF2": 1.423, "PBEsol": 1.421}, "force_constant_eV_per_Å2": 28.9}, {"assignment": "bend of CH on two C and Hf", "at": "C114 C117 C118 C119 C127 C130 C131 C132", "share_percent": 78, "modes": 2, "harmonic_per_cm": {"r²SCAN+rVV10": 1254, "rev-vdW-DF2": 1220, "PBEsol": 1211}, "harmonic_with_D_per_cm": 998}, {"assignment": "rock of CH₃ on O", "at": "C144", "modes": 2, "harmonic_per_cm": {"r²SCAN+rVV10": 1187, "rev-vdW-DF2": 1149, "PBEsol": 1135}, "range_per_cm": [1170, 1190], "harmonic_with_D_per_cm": 918, "normal_intensity_km_per_mol": {"r²SCAN+rVV10": 0.2, "rev-vdW-DF2": 0.2, "PBEsol": 0.5}}, {"assignment": "O–C stretch of CH₃ on O", "at": "C144", "share_percent": 40, "mixed_with": "bend of CH on two C and Hf (26%)", "modes": 2, "harmonic_per_cm": {"r²SCAN+rVV10": 1067, "rev-vdW-DF2": 1037, "PBEsol": 1057}, "bond_Å": {"r²SCAN+rVV10": 1.42, "rev-vdW-DF2": 1.427, "PBEsol": 1.421}, "force_constant_eV_per_Å2": 20.3}, {"assignment": "bend of CH on two C and Hf", "at": "C114 C117 C118 C119 C127 C130 C131 C132", "share_percent": 59, "mixed_with": "C–C stretch of CH on two C and Hf (23%)", "modes": 4, "harmonic_per_cm": {"r²SCAN+rVV10": 1062, "rev-vdW-DF2": 1036, "PBEsol": 1035}, "range_per_cm": [1057, 1098], "by_field_per_cm": {"normal": 1060, "in_plane": 1070}}, {"assignment": "bend of OH on Si", "at": "O106", "share_percent": 37, "mixed_with": "bend of CH on two C and Hf (19%); Si–O stretch of O on Hf and Si (18%)", "modes": 1, "harmonic_per_cm": {"r²SCAN+rVV10": 1055, "rev-vdW-DF2": 1042, "PBEsol": 1053}}, {"assignment": "rock of CH₃ on C", "at": "C116 C129", "share_percent": 50, "mixed_with": "bend of CH on two C and Hf (26%)", "modes": 3, "harmonic_per_cm": {"r²SCAN+rVV10": 1048, "rev-vdW-DF2": 1017, "PBEsol": 1009}, "harmonic_with_D_per_cm": 854}, {"assignment": "Si–O stretch of O on Hf and Si", "at": "O105", "share_percent": 50, "modes": 1, "harmonic_per_cm": {"r²SCAN+rVV10": 1030, "rev-vdW-DF2": 998, "PBEsol": 1009}, "bond_Å": {"r²SCAN+rVV10": 1.596, "rev-vdW-DF2": 1.61, "PBEsol": 1.609}, "force_constant_eV_per_Å2": 28.7}, {"assignment": "Si–O stretch of OH on Si", "at": "O98", "share_percent": 70, "mixed_with": "motion of the slab's own bonds (19%)", "modes": 1, "harmonic_per_cm": {"r²SCAN+rVV10": 998, "rev-vdW-DF2": 972, "PBEsol": 1005}, "harmonic_with_D_per_cm": 967, "bond_Å": {"r²SCAN+rVV10": 1.609, "rev-vdW-DF2": 1.62, "PBEsol": 1.61}, "force_constant_eV_per_Å2": 29.1}, {"assignment": "rock of CH₃ on C", "at": "C116 C129", "share_percent": 65, "modes": 2, "harmonic_per_cm": {"r²SCAN+rVV10": 991, "rev-vdW-DF2": 963, "PBEsol": 951}, "harmonic_with_D_per_cm": 781, "normal_intensity_km_per_mol": {"r²SCAN+rVV10": 0.2, "rev-vdW-DF2": 0.1, "PBEsol": 0.4}, "in_plane_intensity_km_per_mol": {"PBEsol": 1.8}}, {"assignment": "bend of CH on two C and Hf", "at": "C118 C119 C131 C132", "share_percent": 45, "mixed_with": "C–C stretch of CH on two C and Hf (19%)", "modes": 2, "harmonic_per_cm": {"r²SCAN+rVV10": 954, "rev-vdW-DF2": 928, "PBEsol": 928}}, {"assignment": "Si–O stretch of OH on Si", "at": "O106", "share_percent": 79, "modes": 1, "harmonic_per_cm": {"r²SCAN+rVV10": 941, "rev-vdW-DF2": 909, "PBEsol": 922}, "harmonic_with_D_per_cm": 938, "bond_Å": {"r²SCAN+rVV10": 1.621, "rev-vdW-DF2": 1.635, "PBEsol": 1.632}, "force_constant_eV_per_Å2": 27.1}, {"assignment": "bend of OH on Si", "at": "O98", "share_percent": 34, "mixed_with": "skeletal bend at CH on two C and Hf (23%)", "modes": 1, "harmonic_per_cm": {"r²SCAN+rVV10": 874, "rev-vdW-DF2": 850}}, {"assignment": "skeletal bend at CH on two C and Hf", "at": "C114 C117 C118 C131", "share_percent": 43, "modes": 2, "harmonic_per_cm": {"r²SCAN+rVV10": 872, "rev-vdW-DF2": 845, "PBEsol": 841}}, {"assignment": "bend of CH on two C and Hf", "at": "C114 C117 C118 C119 C127 C130 C131 C132", "modes": 6, "harmonic_per_cm": {"r²SCAN+rVV10": 853, "rev-vdW-DF2": 825, "PBEsol": 828}, "range_per_cm": [818, 917], "by_field_per_cm": {"normal": 831, "in_plane": 859}, "harmonic_with_D_per_cm": 667}, {"assignment": "bend of CH on two C and Hf", "at": "C114 C118 C119 C131 C132", "modes": 2, "harmonic_per_cm": {"r²SCAN+rVV10": 809, "rev-vdW-DF2": 784, "PBEsol": 781}, "range_per_cm": [802, 814], "harmonic_with_D_per_cm": 624}, {"assignment": "C–C stretch of CH₃ on C", "at": "C116", "share_percent": 34, "mixed_with": "skeletal bend at C on three C and Hf (33%)", "modes": 1, "harmonic_per_cm": {"r²SCAN+rVV10": 646, "rev-vdW-DF2": 629, "PBEsol": 630}, "harmonic_with_D_per_cm": 587, "normal_intensity_km_per_mol": {"r²SCAN+rVV10": 0.0, "rev-vdW-DF2": 0.1, "PBEsol": 0.0}, "bond_Å": {"r²SCAN+rVV10": 1.491, "rev-vdW-DF2": 1.495, "PBEsol": 1.489}, "force_constant_eV_per_Å2": 22.3}, {"assignment": "skeletal bend at C on three C and Hf", "at": "C115 C128", "share_percent": 49, "modes": 3, "harmonic_per_cm": {"r²SCAN+rVV10": 633, "rev-vdW-DF2": 611, "PBEsol": 615}, "range_per_cm": [630, 644], "harmonic_with_D_per_cm": 562, "normal_intensity_km_per_mol": {"r²SCAN+rVV10": 1.3, "rev-vdW-DF2": 0.7, "PBEsol": 0.5}}, {"assignment": "skeletal bend at CH on two C and Hf", "at": "C114 C117 C118 C127 C130 C131", "share_percent": 74, "modes": 2, "harmonic_per_cm": {"r²SCAN+rVV10": 625, "rev-vdW-DF2": 602, "PBEsol": 608}, "range_per_cm": [617, 627], "harmonic_with_D_per_cm": 556, "normal_intensity_km_per_mol": {"r²SCAN+rVV10": 0.3, "rev-vdW-DF2": 0.7, "PBEsol": 0.0}}], "strongest_left_out_for_their_coupling": ["Hf–O stretch of O on Hf and Si", "torsion of OH on Si", "Hf–O stretch of O on C and Hf", "skeletal bend at CH on two C and Hf", "skeletal bend at C on three C and Hf"], "agreement": "rev-vdW-DF2's wavenumbers lie a mean 2.9% below r²SCAN+rVV10's, and it agrees on the order of 106 of 106 pairs of bands 20 to 200 cm⁻¹ apart. PBEsol's wavenumbers lie a mean 3.0% below r²SCAN+rVV10's, and it agrees on the order of 91 of 91 pairs of bands 20 to 200 cm⁻¹ apart."}, "difference_spectrum": {"about": "r²SCAN+rVV10's harmonic spectrum of the moving groups alone, after the step less before, for a field along the normal, with Gaussian lines 20 cm⁻¹ wide at half height. These are its largest peaks above 1130 cm⁻¹ that come from the bands given, each as the km/mol of one line of the same height. A band that only shifts makes a loss beside a gain, though one of the two can be too low or too weak to be listed. Gases aren't included. Nor are any groups that were held, whose intensities can change by as much or more, as an adsorbate screens or turns them.", "peaks": [{"per_cm": 3773, "loss": 8.9, "mostly": "O–H stretch of weakly hydrogen-bonded OH on Si"}, {"per_cm": 3697, "mostly": "O–H stretch of weakly hydrogen-bonded OH on Si"}, {"per_cm": 3520, "mostly": "O–H stretch of hydrogen-bonded OH on Si"}, {"per_cm": 3461, "mostly": "O–H stretch of hydrogen-bonded OH on Si"}, {"per_cm": 3235, "mostly": "C–H stretch of CH on two C and Hf"}, {"per_cm": 3051, "gain": 4.7, "mostly": "antisymmetric C–H stretch of CH₃ on O"}, {"per_cm": 3024, "gain": 3.0, "mostly": "symmetric C–H stretch of CH₃ on C"}, {"per_cm": 2977, "gain": 23, "mostly": "symmetric C–H stretch of CH₃ on O"}, {"per_cm": 1491, "gain": 7.1, "mostly": "antisymmetric deformation of CH₃ on O"}, {"per_cm": 1402, "gain": 1.9, "mostly": "umbrella of CH₃ on C"}, {"per_cm": 1379, "mostly": "C–C stretch of CH on two C and Hf"}, {"per_cm": 1253, "gain": 2.5, "mostly": "bend of CH on two C and Hf"}], "held_groups": "By PBEsol's forces in fields of ±0.1 V/Å, and with each bond as a local mode, the held bonds' stretches' summed normal intensity goes from 35 to 26 km/mol for 5 O–H."}, "notes": ["In PBEsol's structure after the step, bonds point up to 39° away from their directions in r²SCAN+rVV10's (most of all C116–H123), so the two methods' values are for different conformers."], "run_times": ["r²SCAN+rVV10 relaxation in VASP, after a rough warm-up in PBEsol, 2 runs (112 to 143 atoms): 509 to 2,685 s each on 32 vCPUs (AMD EPYC).", "r²SCAN+rVV10 force constants and dipole derivatives by finite differences in VASP, after a rough warm-up in PBEsol, 15 runs (112 to 143 atoms): 931 to 8,925 s each on 32 vCPUs (AMD EPYC, Intel Xeon).", "rev-vdW-DF2 relaxation in VASP, after a rough warm-up in PBEsol, 2 runs (112 to 143 atoms): 1,349 to 4,214 s each on 16 vCPUs (AMD EPYC).", "rev-vdW-DF2 force constants and dipole derivatives by finite differences in VASP, after a rough warm-up in PBEsol, 10 runs (112 to 143 atoms): 891 to 12,093 s each on 16 vCPUs (AMD EPYC, Intel Xeon).", "PBEsol relaxation in VASP, after a rough warm-up in PBEsol, 2 runs (112 to 143 atoms): 649 to 3,925 s each on 16 vCPUs (AMD EPYC).", "PBEsol force constants and dipole derivatives by finite differences in VASP, after a rough warm-up in PBEsol, 10 runs (112 to 143 atoms): 567 to 5,501 s each on 16 vCPUs (AMD EPYC, Intel Xeon).", "PBEsol Born charges by perturbation theory in VASP, after a rough warm-up in PBEsol, 2 runs (112 to 143 atoms): 2,656 to 7,378 s each on 16 vCPUs (AMD EPYC, Intel Xeon).", "PBEsol forces in two fields along the normal in VASP, after a rough warm-up in PBEsol, 2 runs (112 to 143 atoms): 276 to 389 s each on 16 vCPUs (AMD EPYC)."]}